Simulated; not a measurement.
{"material": "amorphous Ge₂₅Te₅₂.₅S₂₂.₅", "family": "chalcogenide glasses", "design": {"Ge": 25, "As": 0, "Sb": 0, "Si": 0, "Ga": 0, "chalcogens": {"Te": 70, "S": 30}}, "nominal_atomic_percent": {"Ge": 25, "Te": 52.5, "S": 22.5}, "method": "A learned potential (a NEP fitted to r²SCAN-D3) cooled 16 melts of about 400 atoms from 1400 K at 0.5 K/ps in LAMMPS. The melts were cooled under 0.1 GPa, which was then released. The densities and neighbours are the potential's, at 300 K, over the 16 that stayed amorphous. The mean coordination counts an atom's neighbours, which lie within 1.18 times the sum of the covalent radii. The neighbours are counted in the same way. The rest are means over small cells, which the potential quenched faster. r²SCAN-D3 in the DFT code relaxed the atoms without spin, in a cell whose volume the potential had set, and HSE06 was run on the result. A gap lies between a cell's highest filled and lowest empty levels at Γ. The gap without tail states leaves about four orbitals per hundred atoms out of each band. The formation energy is from the elements' crystals, with no correction. The quench is many orders of magnitude faster than any real melt's, and the glass has no hydrogen or pores, so a deposited film may be denser or lighter. This composition may crystallise or unmix when it is really melted. In tests r²SCAN-D3 lowered the potential's resting cells by 20 to 75 meV/atom, so the potential's structures are approximate.", "check_against_measurements": {"summary": "This method's density was compared with 44 bulk chalcogenide glasses. It was 5% low on average and 12% low at worst, and a change between any two was off by 4.4% (root mean square). Between like glasses of one series it did no better than keeping the volume of an atom constant. The error follows the composition, for a reason that is unchecked. Ge–As–Se glasses with at most 25% Ge and at least 60% Se were 6 to 10% too light and GeS₂ 12%, while selenides with 33 to 40% Ge were within 2%, glasses with Ga within about 3%, and tellurides 0 to 5% too light. The number density is the same quantity over the known mean mass, so it has the same errors. No deposited film was compared, and nor was any gap, formation energy or coordination number.", "properties": {"density": {"bar": "met", "least_change_taken_as_resolved": "13%"}, "number density": {"bar": "met", "least_change_taken_as_resolved": "13%"}}}, "density_g_per_cm3": {"mean": 4.627, "standard_error": 0.01}, "atoms_per_nm3": {"mean": 30.166, "standard_error": 0.067}, "mean_coordination": {"mean": 2.603, "standard_error": 0.006}, "formation_energy_ev_per_atom": {"mean": -0.05, "standard_error": 0.003}, "r2scan_gap_ev": {"mean": 0.583, "standard_error": 0.065}, "r2scan_gap_without_tail_states_ev": {"mean": 1.121, "standard_error": 0.027}, "hse06_gap_ev": {"mean": 0.88, "standard_error": 0.103}, "hse06_gap_without_tail_states_ev": {"mean": 1.516, "standard_error": 0.03}, "each_glass_density_g_per_cm3": [4.596, 4.645, 4.657, 4.626, 4.595, 4.576, 4.651, 4.544, 4.677, 4.584, 4.678, 4.59, 4.637, 4.627, 4.677, 4.665], "neighbours": {"Ge": {"Ge": {"number": 0.154, "distance_angstrom": 2.541}, "S": {"number": 1.786, "distance_angstrom": 2.257}, "Te": {"number": 2.009, "distance_angstrom": 2.654}}, "S": {"Ge": {"number": 1.985, "distance_angstrom": 2.257}, "Te": {"number": 0.016, "distance_angstrom": 2.455}}, "Te": {"Ge": {"number": 0.957, "distance_angstrom": 2.654}, "S": {"number": 0.007, "distance_angstrom": 2.455}, "Te": {"number": 1.256, "distance_angstrom": 2.864}}}, "small_cells": {"asked": 6, "relaxed": 6, "with_hse06": 6, "whose_relaxation_ended_early": 0, "with_crystalline_order": 0}, "run_times": ["a learned potential's quench at 0.5 K/ps in LAMMPS, 4 melts to a run, 4 runs (400 atoms): 4,042 to 4,104 s each on 4 vCPUs (Intel Xeon).", "a learned potential's quench of 6 small cells in LAMMPS (80 atoms): 287 s on 4 vCPUs (AMD EPYC).", "r²SCAN-D3 relaxation, 6 runs (80 atoms): 80 to 617 s each on 16 vCPUs (AMD EPYC).", "r²SCAN-D3 single point, 6 runs (80 atoms): 7 to 17 s each on 16 vCPUs (AMD EPYC, Intel Xeon).", "HSE06 single point, 6 runs (80 atoms): 27 to 40 s each on 16 vCPUs (AMD EPYC)."]}